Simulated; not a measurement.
{"material": "amorphous SiO₂/largely crystalline HfO₂ with an oxide layer of 50% La and 50% Mg", "family": "dipole layers between amorphous silica and largely crystalline hafnia", "design": {"dopant": "La", "codopant": "Mg", "share": 50}, "added_cations_1e14_per_cm2": {"La": 3.63, "Mg": 3.63}, "method": "Learned potentials made this structure. NEP89 quenched the two films, and PET-MAD relaxed them, and then, with every mass set to 25 u, melted the middle of the stack at 5000 K, held it at 3200 K for 4.5 ps, cooled it to 1400 K in 9 ps and then to 100 K, and relaxed it. r²SCAN at 500 eV (PAW, Γ point, dipole correction) then relaxed it for up to 12 steps, towards 0.12 eV/Å. Atoms tagged 0 stayed where the potentials put them, and those tagged 2 moved as one body. The undoped stacks' and crystalline oxides' values were calculated beforehand in the DFT code, with the same PAW files. A threshold shift is the vacuum step of a blank, which is the same stack with a layer of HfO₂, less this stack's.", "check_against_measurements": "This method missed its check: for six elements, differences between mean shifts were 0.32 V off, where 0.25 was allowed and predicting no change gives 0.44. That supports a large change's direction, and not its size. The other quantities are unchecked.", "limits": "There is no silicon channel, gate metal or fixed charge, and the layer was put at the interface by hand. The potentials have no explicit long-range electrostatics. PET-MAD's energies favour large dipoles more than r²SCAN's do, so it probably exaggerates differences between layers. The slab's free faces can set its gap. The melt's height is fixed by an assumed volume for each oxide, which the added thickness mostly repeats.", "note": "This is one small glass. Its step scatters from glass to glass by 0.6 to 1.2 V, depending on the layer, so only the mean of many is a prediction. A state's shares are as the DFT code divides it among the atoms, and another division would give other shares.", "zero_of_the_shifts": "The blank only adds HfO₂ to HfO₂, which should shift nothing, yet its vacuum step lies 0.26 ± 0.05 V from that of the stack with no layer, for an unknown cause. So the zero of these shifts is unsure by about that much, and those from the blank were mostly more negative than the measured ones.", "threshold_shift_of_all_cells_V": {"mean": -0.512, "standard_error": 0.077, "cells": 128, "mean_from_the_stack_with_no_layer": -0.247}, "r2SCAN": {"vacuum_step_hafnia_less_silica_eV": 0.069, "slab_gap_eV": 3.924, "highest_filled_state_shares": {"O": 0.94, "Si": 0.0, "Hf": 0.03, "Mg": 0.01, "La": 0.02}, "lowest_empty_state_shares": {"O": 0.57, "Si": 0.17, "Hf": 0.02, "Mg": 0.02, "La": 0.23}, "threshold_shift_V": -1.24, "largest_force_left_eV_per_angstrom": 0.257, "dopants": {"La": {"effective_coordination_number": 4.71, "oxygen_bond_angstrom": 2.376, "share_of_its_oxygens_on_Si": 0.3, "share_of_its_oxygens_on_Hf": 0.85}, "Mg": {"effective_coordination_number": 4.52, "oxygen_bond_angstrom": 2.006, "share_of_its_oxygens_on_Si": 0.24, "share_of_its_oxygens_on_Hf": 0.76}}, "Si_O_Si_bridges": 44, "oxygens_on_one_Si": 8, "O_O_bonds": 0}, "structure_from_the_learned_potentials": {"cell_angstrom": [10.5, 10.5, 29.0], "elements": "O O O O O Si Si O O O O O O O Si O O Si O O O Si Si Si Si O O Si O O O Si O Si O O O O O O O Si O O O Si O Si O O Si Si O O Si O Si O O Si Si O O O Si O Si O O Si O Si Hf Hf Hf Hf Hf O O O O Hf O O Hf O Hf Hf Hf O O O O Hf O Hf O O O O O O O O O O O O O O O Hf Hf O Hf O Hf O O O Hf O Hf O O O O Hf O Hf O Hf Hf Hf O O O O O O O O O Hf O O O Mg La O Mg O Mg O Mg La La La O O O O", "tags": "111011110011111000011110100010110000011011011000010000010010110001100001212121212122212122111222111222212211211212212212111122111111212212212211111111111111111111", "positions_angstrom": [[3.0, 0.006, 15.791], [2.652, 7.487, 10.556], [1.982, 4.739, 10.273], [6.349, 4.383, 5.879], [6.932, 8.876, 9.508], [3.651, 7.261, 11.841], [1.079, 2.327, 12.696], [5.2, 7.177, 11.373], [3.03, 7.819, 6.231], [0.044, 4.913, 8.61], [3.118, 1.597, 9.106], [8.885, 4.624, 12.186], [7.264, 9.524, 12.032], [6.235, 4.735, 11.159], [2.86, 1.361, 14.886], [4.617, 9.996, 6.4], [5.6, 1.878, 5.885], [1.66, 4.864, 8.666], [2.139, 3.711, 7.634], [3.599, 8.432, 12.917], [7.786, 7.057, 11.271], [5.994, 3.248, 11.75], [2.484, 8.727, 9.533], [7.954, 4.515, 6.143], [6.399, 6.246, 10.797], [3.749, 8.804, 8.58], [10.024, 2.492, 7.565], [2.183, 3.877, 6.013], [5.128, 2.397, 10.568], [4.959, 3.397, 7.959], [3.927, 6.511, 15.462], [8.877, 3.176, 11.592], [3.728, 3.622, 5.583], [8.817, 10.15, 6.28], [9.662, 0.844, 5.548], [1.021, 2.878, 5.417], [1.15, 9.013, 8.578], [0.742, 6.248, 12.456], [6.374, 6.334, 9.201], [2.187, 6.271, 8.071], [3.184, 5.813, 12.45], [1.75, 5.154, 11.851], [5.723, 0.973, 8.358], [9.411, 8.852, 10.289], [2.68, 10.007, 10.534], [6.803, 7.678, 8.43], [1.872, 5.429, 5.604], [10.202, 9.527, 9.062], [5.679, 7.827, 7.261], [8.787, 0.288, 13.934], [5.149, 3.364, 6.331], [10.038, 2.383, 5.937], [9.385, 9.998, 7.781], [8.171, 4.303, 7.759], [5.798, 0.552, 6.776], [1.929, 1.751, 11.45], [9.48, 3.697, 8.507], [8.848, 3.365, 5.397], [10.014, 2.265, 12.349], [4.233, 8.568, 7.066], [7.87, 8.68, 10.841], [9.174, 3.133, 9.973], [7.244, 10.468, 6.396], [8.555, 5.945, 5.627], [9.135, 7.288, 6.346], [1.622, 3.852, 12.807], [4.702, 2.124, 9.004], [8.223, 7.359, 7.705], [0.26, 7.228, 6.524], [1.817, 6.752, 6.559], [8.934, 8.699, 5.545], [1.946, 0.918, 10.088], [0.933, 1.317, 23.167], [4.92, 4.702, 19.411], [3.528, 3.067, 22.082], [1.986, 9.959, 17.668], [8.776, 6.567, 22.058], [3.613, 3.124, 19.924], [2.411, 4.816, 21.786], [9.089, 4.815, 17.864], [7.656, 4.818, 21.774], [2.248, 3.07, 18.183], [4.898, 3.071, 23.555], [7.34, 10.061, 23.592], [6.192, 1.315, 23.178], [0.962, 2.948, 19.764], [3.528, 6.569, 22.079], [7.628, 3.377, 18.079], [8.774, 10.067, 22.058], [2.085, 3.065, 23.603], [3.206, 1.241, 18.163], [9.318, 6.478, 20.008], [1.938, 8.199, 14.975], [6.193, 4.817, 23.175], [10.143, 3.067, 23.534], [0.937, 4.814, 23.168], [0.905, 10.281, 19.296], [0.676, 2.006, 17.495], [1.3, 5.864, 15.984], [4.938, 1.323, 21.596], [4.938, 8.317, 21.595], [7.342, 6.567, 23.589], [2.083, 6.567, 23.595], [8.886, 10.136, 19.907], [7.657, 8.316, 21.771], [10.185, 1.32, 21.577], [5.591, 9.355, 14.326], [8.906, 3.123, 19.907], [10.186, 8.321, 21.579], [6.004, 2.812, 19.17], [3.718, 9.974, 20.001], [6.194, 8.314, 23.173], [7.793, 9.72, 18.218], [7.341, 3.068, 23.591], [0.937, 8.318, 23.166], [6.68, 8.022, 18.826], [3.526, 10.07, 22.078], [4.897, 10.07, 23.55], [5.902, 10.392, 18.669], [2.082, 10.068, 23.599], [7.662, 9.294, 14.241], [6.606, 5.194, 18.561], [4.708, 1.264, 19.472], [9.104, 8.143, 17.989], [10.144, 6.568, 23.533], [4.897, 6.569, 23.555], [1.525, 5.1, 18.552], [4.833, 8.445, 19.275], [4.018, 6.588, 19.691], [2.586, 6.389, 17.349], [3.849, 4.599, 17.656], [10.28, 4.725, 19.492], [8.774, 3.068, 22.059], [10.167, 1.377, 19.351], [2.41, 1.319, 21.784], [10.185, 4.815, 21.581], [3.133, 2.697, 15.762], [2.412, 8.321, 21.785], [4.936, 4.822, 21.596], [3.832, 8.472, 17.392], [10.141, 10.073, 23.532], [7.656, 1.316, 21.78], [1.417, 7.935, 18.076], [3.84, 8.592, 15.22], [6.881, 3.268, 16.266], [8.765, 7.639, 14.067], [5.309, 3.363, 13.164], [10.372, 8.438, 19.554], [10.268, 7.812, 16.032], [0.386, 9.999, 16.499], [9.289, 6.375, 12.656], [0.426, 0.499, 9.659], [2.118, 6.367, 14.287], [1.342, 1.583, 14.133], [8.007, 6.572, 18.565], [4.906, 10.371, 12.256], [4.989, 4.074, 15.372], [9.614, 1.242, 15.726], [8.545, 1.363, 17.943], [7.415, 2.45, 11.774], [3.829, 1.085, 13.63], [7.944, 9.699, 16.19]]}, "structure_after_r2SCAN": {"cell_angstrom": [10.5, 10.5, 29.0], "elements": "O O O O O Si Si O O O O O O O Si O O Si O O O Si Si Si Si O O Si O O O Si O Si O O O O O O O Si O O O Si O Si O O Si Si O O Si O Si O O Si Si O O O Si O Si O O Si O Si Hf Hf Hf Hf Hf O O O O Hf O O Hf O Hf Hf Hf O O O O Hf O Hf O O O O O O O O O O O O O O O Hf Hf O Hf O Hf O O O Hf O Hf O O O O Hf O Hf O Hf Hf Hf O O O O O O O O O Hf O O O Mg La O Mg O Mg O Mg La La La O O O O", "tags": "111011110011111000011110100010110000011011011000010000010010110001100001212121212122212122111222111222212211211212212212111122111111212212212211111111111111111111", "positions_angstrom": [[3.077, -0.227, 15.478], [2.668, 7.453, 10.478], [2.102, 4.603, 10.199], [6.349, 4.383, 5.879], [6.918, 8.853, 9.516], [3.613, 7.155, 11.77], [1.067, 2.29, 12.618], [5.129, 6.738, 11.379], [3.03, 7.819, 6.231], [0.044, 4.913, 8.61], [3.095, 1.548, 9.009], [8.644, 4.299, 12.448], [7.31, 9.362, 12.0], [6.462, 4.477, 10.768], [2.979, 1.22, 14.726], [4.617, 9.996, 6.4], [5.6, 1.878, 5.885], [1.66, 4.864, 8.666], [2.139, 3.711, 7.634], [3.734, 8.389, 12.752], [7.752, 6.906, 11.147], [6.033, 3.161, 11.615], [2.476, 8.731, 9.527], [7.954, 4.515, 6.143], [6.387, 6.044, 10.667], [3.749, 8.804, 8.58], [10.024, 2.492, 7.565], [2.183, 3.877, 6.013], [5.046, 2.318, 10.543], [4.959, 3.397, 7.959], [4.242, 6.257, 15.328], [8.814, 2.979, 11.612], [3.728, 3.622, 5.583], [8.817, 10.15, 6.28], [9.662, 0.844, 5.548], [1.021, 2.878, 5.417], [1.15, 9.013, 8.578], [0.365, 6.106, 11.717], [6.306, 6.318, 9.102], [2.187, 6.271, 8.071], [2.903, 5.827, 12.414], [1.57, 5.108, 11.676], [5.723, 0.973, 8.358], [9.413, 8.779, 10.239], [2.658, 10.011, 10.524], [6.803, 7.678, 8.43], [1.872, 5.429, 5.604], [10.202, 9.527, 9.062], [5.679, 7.827, 7.261], [9.192, -0.319, 13.729], [5.149, 3.364, 6.331], [10.038, 2.383, 5.937], [9.385, 9.998, 7.781], [8.171, 4.303, 7.759], [5.798, 0.552, 6.776], [1.94, 1.841, 11.339], [9.48, 3.697, 8.507], [8.848, 3.365, 5.397], [9.998, 2.074, 12.309], [4.233, 8.568, 7.066], [7.899, 8.544, 10.796], [9.19, 3.164, 10.002], [7.244, 10.468, 6.396], [8.555, 5.945, 5.627], [9.135, 7.288, 6.346], [1.42, 3.879, 12.754], [4.662, 2.102, 8.973], [8.223, 7.359, 7.705], [0.26, 7.228, 6.524], [1.817, 6.752, 6.559], [8.934, 8.699, 5.545], [1.94, 0.917, 10.042], [1.024, 0.988, 22.872], [5.083, 4.356, 19.128], [3.619, 2.739, 21.788], [2.101, 9.692, 17.448], [8.867, 6.238, 21.764], [3.741, 2.806, 19.636], [2.502, 4.487, 21.492], [9.247, 4.463, 17.571], [7.747, 4.489, 21.48], [2.377, 2.769, 17.885], [4.99, 2.743, 23.261], [7.432, 9.733, 23.298], [6.284, 0.987, 22.884], [1.06, 2.627, 19.45], [3.62, 6.24, 21.785], [7.807, 3.014, 17.81], [8.865, 9.738, 21.763], [2.176, 2.736, 23.309], [3.333, 0.939, 17.893], [9.376, 6.156, 19.699], [2.149, 7.773, 14.735], [6.284, 4.488, 22.881], [10.234, 2.738, 23.239], [1.028, 4.486, 22.874], [1.017, 9.969, 19.062], [0.835, 1.614, 17.204], [1.531, 5.5, 15.927], [5.029, 0.995, 21.302], [5.029, 7.989, 21.301], [7.433, 6.238, 23.295], [2.174, 6.239, 23.301], [9.0, 9.781, 19.629], [7.748, 7.988, 21.477], [10.276, 0.992, 21.283], [5.694, 9.187, 14.187], [9.006, 2.81, 19.626], [10.277, 7.992, 21.284], [6.127, 2.487, 18.85], [3.805, 9.673, 19.715], [6.286, 7.986, 22.879], [7.9, 9.389, 17.965], [7.432, 2.74, 23.297], [1.028, 7.989, 22.872], [6.79, 7.673, 18.521], [3.617, 9.742, 21.784], [4.988, 9.742, 23.256], [6.026, 10.053, 18.469], [2.173, 9.739, 23.305], [7.784, 8.964, 14.106], [6.696, 4.832, 18.099], [4.817, 0.948, 19.206], [9.199, 7.818, 17.639], [10.235, 6.24, 23.239], [4.988, 6.24, 23.261], [1.696, 4.824, 18.446], [4.977, 8.161, 19.038], [4.133, 6.272, 19.33], [2.77, 6.126, 17.323], [3.981, 4.282, 17.433], [10.396, 4.415, 19.224], [8.865, 2.739, 21.764], [10.295, 1.052, 19.088], [2.501, 0.991, 21.489], [10.276, 4.487, 21.286], [3.217, 2.51, 15.672], [2.503, 7.992, 21.491], [5.027, 4.493, 21.302], [3.925, 8.254, 17.188], [10.232, 9.744, 23.238], [7.748, 0.988, 21.486], [1.527, 7.641, 17.883], [3.988, 8.342, 15.049], [7.19, 2.815, 15.95], [8.692, 7.215, 14.04], [5.401, 3.56, 12.998], [10.45, 8.11, 19.26], [10.499, 7.454, 15.758], [0.526, 9.636, 16.251], [9.137, 6.091, 12.523], [0.405, 0.495, 9.65], [2.541, 5.864, 14.371], [1.464, 1.487, 13.98], [8.114, 6.224, 18.2], [5.032, 10.299, 12.197], [5.295, 3.823, 15.316], [9.726, 0.922, 15.472], [8.696, 1.034, 17.71], [7.358, 2.178, 11.657], [4.041, 1.17, 13.516], [7.953, 9.578, 15.973]]}, "run_times": ["melt and quench of 2 cells with the learned potential PET-MAD, 64 runs (162 atoms): 2,331 to 4,431 s each on 4 vCPUs (AMD EPYC, Intel Xeon).", "r²SCAN relaxation, 128 runs (162 atoms): 132 to 919 s each on 16 vCPUs (AMD EPYC, Intel Xeon).", "HSE06 single point, 4 runs (162 atoms): 407 to 680 s each on 16 vCPUs (AMD EPYC, Intel Xeon)."]}